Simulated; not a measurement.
{"formula": "Cs2TaI2Br4", "space_group": "I4/mmm", "property": "Bader charges", "method": {"name": "r²SCAN+rVV10, with Bader's analysis of the density", "program": "our DFT code", "known_error": "In our tests on over 100 crystals, our DFT code's and VASP's mean charges of an element differed by 0.01 e in the median, and by about 0.3 e at most, in perchlorates, where our DFT code's match a calculation with all the electrons."}, "notes": ["A Bader charge is not an oxidation state: in a salt it's usually smaller, and in an alloy it also counts how the atoms share the space.", "Our own script averages the atoms' charges, and gives any maximum of the density on a bond between two like atoms of a non-metal or metalloid to those atoms.", "The values leave out spin–orbit coupling.", "The remaining notes are on the crystal's structure and ground state.", "Without a U, the gap in r²SCAN+rVV10 of a compound with moments on an open d shell can be several times too narrow.", "The magnetic orders were compared without spin–orbit coupling, which is strong on Ta, and can change which is lowest.", "r²SCAN+rVV10 can choose the wrong magnetic order, or give one to a crystal that really has none."], "caution": "The crystal's structure or ground state is in some doubt; see the notes after the results.", "structure": {"cell": {"a": 7.782, "c": 10.993}, "sites": [["Cs", "4d", 0, 0.5, 0.25], ["Ta", "2a", 0, 0, 0], ["I", "4e", 0, 0, 0.2557], ["Br", "8h", 0.2331, 0.2331, 0]], "relaxed_in": "r²SCAN+rVV10", "starting_structure": "a calculated one from the Alexandria database"}, "values": {"mean_charges_e": {"Cs": 0.85, "Ta": 1.96, "I": -0.56, "Br": -0.63}, "mean_basin_volumes_Å3": {"Cs": 37.9, "Ta": 14.1, "I": 46.0, "Br": 37.7}}, "ground_state": {"method": "r²SCAN+rVV10", "program": "our DFT code", "energy_above_hull_meV_per_atom": 3, "magnetic_order": "ferromagnetic", "kind_of_order_is_decided_in_this_method": false}, "notes_on_the_results": {"notes": ["The remaining notes are on the crystal's structure and ground state.", "The magnetic order is undecided, since the lowest states are too close to rank with confidence. The spins lie 7.8 Å or more apart and hardly couple, so they would be paramagnetic at all but the lowest temperatures.", "A distortion to a lower symmetry strains the crystal by up to 0.2% and shifts atoms by up to 0.02 Å, which is averaged out in the structure that is given."]}, "run_times": {"this_property": ["Our DFT code, r²SCAN+rVV10 single point with Bader charges (9 atoms, 5×5×5 k-mesh, spin-polarised): 24 s on 16 vCPUs (Intel Xeon)."]}}